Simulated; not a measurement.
{"formula": "Y2O2Se", "space_group": "P6_3/mmc", "property": "band gap under pressure", "method": {"name": "r²SCAN, from cells of slightly less and more volume with the shape and atoms relaxed, at 0 K", "program": "dft", "known_error": "In our tests of r²SCAN on nine mostly stiff crystals without moments, the gap's dE/d ln V was on average 1.0 eV from the measured one and its dE/dP 7 meV per GPa, though a soft crystal's error per GPa can be many times that."}, "notes": ["The remaining notes are on the crystal's structure and ground state.", "The gap in r²SCAN is typically 20 to 30% too narrow, by our tests."], "values": {"gap_slope_with_pressure_meV_per_GPa": 12.1, "gap_slope_with_log_volume_eV": -1.44, "least_direct_gap_slope_with_log_volume_eV": -2.29, "hydrostatic_bulk_modulus_GPa": 119}, "structure": {"cell": {"a": 3.826, "c": 13.682}, "sites": [["Y", "4f", "1/3", "2/3", 0.1039], ["O", "4f", "1/3", "2/3", 0.5629], ["Se", "2b", 0, 0, 0.25]], "relaxed_in": "r²SCAN", "starting_structure": "a calculated one from the Alexandria database"}, "ground_state": {"method": "r²SCAN", "program": "dft", "energy_above_hull_meV_per_atom": 0, "band_gap_eV": 2.48, "magnetic_order": "none"}, "notes_on_the_results": {"notes": ["With 2% less and more volume (steps of 0.02 in ln V), and the shape and atoms relaxed, the pressure changes by +2.48 and −2.27 GPa, which is a bulk modulus of 119 GPa. Each 1% of volume changes a by 0.34% and c by 0.32%.", "The r²SCAN gap changes by +27 meV when squeezed and by −31 meV when stretched, so dE/d ln V is −1.44 eV and dE/dP is 12.1 meV per GPa.", "The least direct gap changes by +43 meV when squeezed and by −49 meV when stretched, so its dE/d ln V is −2.29 eV and its dE/dP is 19.2 meV per GPa."]}, "run_times": {"this_property": ["r²SCAN relaxation in a fixed cell, 4 runs (10 atoms, 300 k-points): from 5 s (1 step) to 11 s (5 steps) on 16 vCPUs (AMD EPYC), summing to 31 s.", "r²SCAN relaxation in a fixed cell (10 atoms, 300 k-points, 3 steps): 17 s on 4 vCPUs (AMD EPYC).", "r²SCAN single point with band energies, 3 runs (10 atoms, 72 k-points, bands at 40 k-points): 7 to 11 s each on 4 vCPUs (AMD EPYC), summing to 25 s.", "Together these used 11 vCPU-minutes."]}}